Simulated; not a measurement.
{"material": "amorphous Hf₅₆Sc₂₅Si₁₁Al₈ oxide", "family": "amorphous high-κ oxides", "design": {"base": "Hf", "second": "Sc", "second_percent": 25, "third": "Al", "third_percent": 8, "fourth": "Si", "fourth_percent": 11, "nitrogen": 0}, "nominal_atomic_percent": {"Al": 2.82, "Hf": 19.75, "O": 64.73, "Sc": 8.82, "Si": 3.88}, "method": "One cell of this glass, which learned potentials quenched from the melt and DFT then relaxed. One cell's values scatter about the glass's. Springs kept the hot anions from pairing. So fast a quench leaves more disorder than a real glass has, and the composition may really crystallise or unmix. VASP then calculated the cells in r²SCAN+rVV10 at one k-point, without spin. A cell counts as relaxed if no force is over 0.15 eV/Å. A learned potential proposes how the ions follow a strain or a field, and directions in which it slides are pinned. That can leave one cell's modulus a fifth too high. The moduli are Voigt's averages, an upper bound. Neighbours are counted within 1.32 times the cation's usual distance to its three nearest anions, and their means are over the cations. The mean bond length averages each kind of bond's median. The formation energy is from the elements' crystals and molecules, whose runs had their own cutoff and k-meshes, with no correction. The electrons' responses are plain r²SCAN's. The spectrum is of independent electrons on a finer mesh, with the empty bands raised by HSE06's shift. Tauc's line is fitted where α is 30,000 to 200,000 per cm, and no gap is given where it ends well below the cells' lowest transitions. The index is at 633 nm, from ε∞ in a finite field, with that spectrum's dispersion.", "check_against_measurements": {"summary": "Against measurements on dense films and bulk glasses of oxides and oxynitrides, this method's mean error, and its root-mean-square error in a change, were: density 1% low and 5% (45 cases); Young's modulus 18% low and 21% (29 cases); index 1% high and 3% (34 cases); dielectric constant κ 3% low and 37% (76 cases); Tauc gap 13% low and 23% (31 cases, and 1 with no value). Over amorphous materials of all sorts, they were 1% high and 2% for 50 bond lengths, and 1% high and 13% for 53 coordination numbers. No formation energy or thermal conductivity was compared.", "properties": {"density": {"bar": "met", "least_change_taken_as_resolved": "12%"}, "Young's modulus": {"bar": "missed, with an error in a change of 21% (23% among films), against a bar of 11% and 64% for predicting no change", "least_change_taken_as_resolved": "26%"}, "refractive index": {"bar": "missed, with an error in a change of 4.1% among films, against a bar of 3.5% and 19% for predicting no change", "least_change_taken_as_resolved": "7%"}, "dielectric constant κ": {"bar": "missed, with an error in a change of 37% (45% among films), against a bar of 15% and 90% for predicting no change", "least_change_taken_as_resolved": "57%"}, "Tauc gap": {"bar": "missed, with an error in a change of 23%, against a bar of 9% and 39% for predicting no change", "least_change_taken_as_resolved": "26%"}, "mean bond length": {"bar": "missed, with an error in a change of 2.7% among films, against a bar of 2% and 22% for predicting no change", "least_change_taken_as_resolved": "4%"}, "mean coordination number": {"bar": "missed, with an error in a change of 13% (15% among films), against a bar of 10% and 69% for predicting no change", "least_change_taken_as_resolved": "17%"}}}, "atoms_in_the_cell": {"Al": 3, "Hf": 20, "O": 66, "Sc": 9, "Si": 4}, "density_g_per_cm3": 7.014, "youngs_modulus_gpa": 104.227, "mean_coordination": 5.667, "mean_bond_length_angstrom": 2.04, "formation_energy_ev_per_atom": -3.6, "static_dielectric_constant": 17.16, "refractive_index": 2.01, "tauc_gap_ev": 5.588, "bulk_modulus_gpa": 110.576, "shear_modulus_gpa": 38.807, "electronic_dielectric_constant": 3.929, "hse06_gap_between_levels_at_gamma_ev": 5.284, "failures": [], "structure_from_the_learned_potential": {"cubic_cell_side_angstrom": 10.758, "positions_angstrom": {"Al": [[5.93, 5.104, 3.762], [9.364, 1.291, 3.995], [0.287, 6.472, 1.133]], "Hf": [[0.214, 4.267, 9.966], [7.494, 2.239, 10.749], [2.377, 9.362, 8.634], [5.493, 3.119, 7.343], [2.981, 6.324, 9.158], [9.515, 4.045, 2.344], [6.113, 6.272, 6.86], [6.458, 10.105, 2.667], [2.84, 8.443, 5.174], [10.679, 9.681, 0.084], [2.77, 9.55, 1.779], [2.659, 1.888, 7.965], [2.963, 5.541, 1.863], [10.165, 1.432, 8.929], [1.179, 1.686, 1.709], [7.223, 0.355, 7.874], [10.013, 7.391, 8.138], [10.732, 10.239, 6.441], [4.202, 2.464, 2.402], [0.254, 6.473, 4.432]], "O": [[10.486, 3.47, 7.075], [6.8, 0.325, 0.855], [2.988, 9.852, 3.805], [1.741, 9.057, 6.658], [3.319, 3.711, 1.024], [0.087, 5.954, 6.449], [7.647, 5.387, 2.756], [1.612, 0.951, 6.449], [4.857, 9.473, 1.273], [6.838, 7.471, 10.678], [1.206, 7.535, 8.74], [9.234, 0.711, 7.197], [6.146, 10.139, 9.31], [9.789, 4.797, 4.28], [0.876, 10.442, 2.097], [10.451, 2.211, 3.017], [1.633, 4.901, 8.36], [0.06, 0.943, 0.104], [9.751, 8.558, 6.592], [6.95, 8.004, 2.515], [0.273, 8.131, 1.411], [9.613, 5.506, 0.788], [9.028, 9.689, 1.366], [4.75, 5.004, 5.383], [4.145, 5.963, 0.025], [3.188, 0.848, 1.144], [0.936, 5.781, 2.647], [3.413, 0.36, 8.92], [6.473, 2.086, 8.805], [0.427, 3.505, 1.08], [8.162, 2.819, 1.739], [2.506, 1.84, 3.368], [9.284, 3.036, 9.797], [2.462, 6.401, 4.91], [4.761, 5.454, 8.116], [9.251, 7.427, 3.71], [6.74, 9.479, 6.816], [1.553, 5.795, 0.075], [1.143, 2.55, 9.132], [0.909, 8.328, 4.26], [4.029, 3.105, 8.825], [1.989, 9.397, 10.627], [8.466, 0.514, 9.653], [4.949, 5.87, 2.52], [5.182, 0.878, 3.325], [7.868, 0.453, 3.552], [4.773, 7.738, 6.097], [3.125, 4.287, 3.51], [5.742, 3.374, 3.515], [6.987, 4.355, 6.661], [7.677, 6.719, 7.984], [6.87, 6.424, 4.773], [3.931, 2.262, 6.349], [3.152, 7.589, 1.905], [6.397, 1.524, 6.374], [4.084, 10.105, 6.123], [3.804, 8.038, 8.811], [5.86, 9.325, 4.377], [9.36, 8.493, 9.694], [9.779, 5.588, 9.013], [2.08, 4.153, 5.953], [5.417, 2.318, 0.607], [10.262, 10.672, 4.554], [8.516, 2.547, 4.878], [0.429, 10.345, 8.64], [6.859, 4.307, 10.317]], "Sc": [[8.918, 4.085, 5.958], [7.921, 5.941, 9.988], [5.29, 7.396, 1.2], [10.203, 9.238, 3.012], [4.909, 0.372, 10.608], [6.643, 1.848, 4.433], [4.872, 4.031, 10.387], [7.619, 9.386, 10.537], [3.104, 0.854, 5.017]], "Si": [[5.458, 9.248, 5.907], [3.175, 4.916, 4.99], [0.877, 4.6, 6.96], [7.734, 6.886, 3.417]]}}, "structure_relaxed_by_dft": {"cubic_cell_side_angstrom": 10.734, "positions_angstrom": {"Al": [[5.911, 5.106, 3.771], [9.332, 1.289, 3.983], [0.271, 6.46, 1.144]], "Hf": [[0.22, 4.231, 9.959], [7.489, 2.221, 0.006], [2.377, 9.328, 8.578], [5.476, 3.133, 7.348], [2.934, 6.316, 9.163], [9.497, 4.038, 2.373], [6.112, 6.263, 6.866], [6.402, 10.092, 2.661], [2.856, 8.428, 5.111], [10.662, 9.665, 0.049], [2.751, 9.54, 1.762], [2.662, 1.883, 7.951], [2.937, 5.542, 1.875], [10.144, 1.428, 8.876], [1.171, 1.686, 1.695], [7.212, 0.366, 7.846], [9.948, 7.348, 8.094], [10.724, 10.186, 6.398], [4.188, 2.479, 2.391], [0.244, 6.493, 4.457]], "O": [[10.453, 3.42, 7.089], [6.775, 0.33, 0.848], [2.971, 9.878, 3.78], [1.751, 9.002, 6.609], [3.308, 3.72, 1.012], [0.067, 5.902, 6.458], [7.623, 5.378, 2.761], [1.612, 0.925, 6.441], [4.834, 9.457, 1.25], [6.821, 7.443, 10.653], [1.189, 7.511, 8.713], [9.21, 0.68, 7.152], [6.128, 10.119, 9.275], [9.769, 4.812, 4.289], [0.868, 10.424, 2.071], [10.428, 2.21, 3.019], [1.648, 4.863, 8.348], [0.074, 0.949, 0.081], [9.788, 8.464, 6.485], [6.94, 8.004, 2.502], [0.273, 8.122, 1.384], [9.575, 5.494, 0.804], [9.013, 9.693, 1.333], [4.736, 5.0, 5.387], [4.125, 5.97, 0.046], [3.179, 0.86, 1.136], [0.92, 5.791, 2.663], [3.407, 0.341, 8.896], [6.483, 2.097, 8.798], [0.436, 3.521, 1.105], [8.151, 2.801, 1.757], [2.493, 1.857, 3.355], [9.274, 3.018, 9.789], [2.442, 6.379, 4.931], [4.797, 5.381, 8.132], [9.234, 7.421, 3.687], [6.75, 9.46, 6.772], [1.544, 5.796, 0.087], [1.149, 2.532, 9.119], [0.933, 8.328, 4.196], [4.032, 3.061, 8.837], [1.998, 9.367, 10.583], [8.456, 0.511, 9.62], [4.929, 5.868, 2.53], [5.154, 0.888, 3.34], [7.837, 0.435, 3.556], [4.76, 7.699, 6.113], [3.114, 4.279, 3.505], [5.717, 3.381, 3.514], [6.974, 4.355, 6.627], [7.722, 6.698, 7.955], [6.859, 6.428, 4.78], [3.927, 2.268, 6.339], [3.135, 7.584, 1.95], [6.384, 1.537, 6.364], [4.068, 10.073, 6.121], [3.798, 8.0, 8.788], [5.774, 9.265, 4.347], [9.329, 8.485, 9.64], [9.781, 5.561, 9.011], [2.065, 4.116, 5.942], [5.409, 2.327, 0.616], [10.237, 10.65, 4.528], [8.499, 2.563, 4.853], [0.424, 10.307, 8.59], [6.864, 4.3, 10.326]], "Sc": [[8.895, 4.096, 5.955], [7.938, 5.915, 10.013], [5.265, 7.377, 1.192], [10.169, 9.232, 2.977], [4.883, 0.395, 10.561], [6.623, 1.864, 4.426], [4.873, 4.049, 10.366], [7.602, 9.358, 10.501], [3.104, 0.867, 4.991]], "Si": [[5.443, 9.212, 5.9], [3.162, 4.896, 4.99], [0.871, 4.555, 6.959], [7.714, 6.886, 3.413]]}}, "run_times": ["melt and quench on the learned potential PET-MAD-S 1.6 (with VASP's single points, to correct its pressure), 6 runs (102 atoms): 6,053 to 8,223 s each on 4 vCPUs (AMD EPYC).", "r²SCAN+rVV10 relaxation in VASP, 6 runs (102 atoms): 467 to 1,514 s each on 16 vCPUs (AMD EPYC, Intel Xeon).", "r²SCAN response to a field in VASP, 4 runs (102 atoms): 1,597 to 8,018 s each on 16 vCPUs (AMD EPYC, Intel Xeon).", "r²SCAN+rVV10 force constants in VASP, 4 runs (102 atoms): 983 to 1,136 s each on 16 vCPUs (AMD EPYC, Intel Xeon).", "r²SCAN+rVV10 elastic constants in VASP, 5 runs (102 atoms): 1,071 to 1,637 s each on 16 vCPUs (AMD EPYC).", "HSE06 levels in VASP, 4 runs (102 atoms): 271 to 306 s each on 16 vCPUs (AMD EPYC).", "r²SCAN optical spectrum in VASP, 4 runs (102 atoms): 584 to 1,031 s each on 16 vCPUs (AMD EPYC).", "r²SCAN+rVV10 elastic constants in VASP, with no result: 1,623 s on 16 vCPUs (AMD EPYC)."]}